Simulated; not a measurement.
{"formula": "BaTeSe3", "space_group": "P2_1/m", "property": "effective masses", "method": {"name": "r²SCAN+rVV10 without spin–orbit coupling or phonons, as the bare bands' conductivity masses, averaged over each edge's carriers at 300 K", "program": "The DFT code and BoltzTraP2 26.3.1", "known_error": "In our tests against HSE06 with spin–orbit coupling, r²SCAN's mean masses were 8% off for the electrons of 12 semiconductors and 13% off for the holes of nine, which were mostly too light."}, "notes": ["A carrier's mass is the harmonic mean over directions.", "The distance to the next band is the least at one k-point, among the states within 0.1 eV of the edge.", "Coordinates of k are in the reciprocal axes of the conventional cell.", "The remaining notes are on the crystal's structure and ground state.", "Without spin–orbit coupling, a narrow gap in r²SCAN+rVV10 of a compound of Sb, Te, Hg or Tl can be too wide as well as too narrow."], "caution": "The crystal's structure or ground state is in some doubt; see the notes after the results.", "structure": {"cell": {"a": 6.071, "b": 7.195, "c": 7.576, "beta": 107.85}, "sites": [["Ba", "2e", 0.1831, 0.25, 0.2928], ["Te", "2e", 0.4667, 0.25, 0.8763], ["Se", "2e", 0.8636, 0.25, 0.8421], ["Se", "4f", 0.3055, 0.5242, 0.6727]], "relaxed_in": "r²SCAN+rVV10", "starting_structure": "a calculated one from the Alexandria database"}, "values": {"electron_mass_mₑ": 0.36, "electron_masses_by_direction_mₑ": {"at 3° from a": 0.21, "along b": 0.38, "at 3° from the normal to the ab plane": 1.1}, "electron_density_of_states_mass_mₑ": 0.43, "effective_density_of_conduction_states_at_300_K_per_cm3": 7e+18, "conduction_bottom_at": "zone-boundary point k = (0.5, 0, 0)", "distance_to_the_next_conduction_band_eV": 0.4, "hole_mass_mₑ": 0.67, "hole_masses_by_direction_mₑ": {"along b": 0.32, "at 2° from the normal to the bc plane": 0.82, "at 2° from c": 7.1}, "hole_density_of_states_mass_mₑ": 1.3, "effective_density_of_valence_states_at_300_K_per_cm3": 3.9e+19, "valence_top_at": "zone-boundary point k = (0.5, 0, 0)", "distance_to_the_next_valence_band_eV": 0.16}, "ground_state": {"method": "r²SCAN+rVV10", "program": "dft", "energy_above_hull_meV_per_atom": 35, "magnetic_order": "none"}, "notes_on_the_results": {"notes": ["The remaining notes are on the crystal's structure and ground state.", "The crystal lies 35 meV per atom above another structure of this formula, one built by analogy with a form of BaTeS₃, in space group Pnma."]}, "run_times": {"this_property": ["r²SCAN+rVV10 single point with band energies, 6 runs (10 atoms, 30 k-points): from 9 s (bands at 53 k-points) to 21 s (bands at 268 k-points) on 16 vCPUs (AMD EPYC), summing to 1.7 min.", "r²SCAN+rVV10 single point with band energies (10 atoms, 30 k-points, bands at 1 k-point): 10 s on 4 vCPUs (AMD EPYC).", "BoltzTraP2, band interpolation and Boltzmann transport (10 atoms, 6 bands, 811 irreducible k-points): 24 s on 4 vCPUs (Intel Xeon).", "Together these used 29 vCPU-minutes."]}}